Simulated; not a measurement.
{"formula": "Zr2Ni2In", "space_group": "P4/mbm", "property": "phonon-limited electrical resistivity", "method": {"name": "An attempt at harmonic phonons and their coupling to the electrons by linear response in r²SCAN, without spin–orbit coupling", "program": "dft", "known_error": "In our tests, several metals that have been made had an imaginary phonon in PBEsol, and of the 48 that didn't, three had one in r²SCAN."}, "values": {"resistivity_300K_microohm_cm": null}, "structure": {"cell": {"a": 7.178, "c": 3.323}, "sites": [["Zr", "4g", 0.1678, 0.6678, 0], ["Ni", "4h", 0.3751, 0.8751, 0.5], ["In", "2b", 0, 0, 0.5]], "relaxed_in": "r²SCAN", "starting_structure": "a calculated one from the Materials Project"}, "ground_state": {"method": "r²SCAN", "program": "dft", "energy_above_hull_meV_per_atom": 0, "magnetic_order": "none"}, "notes_on_the_results": {"notes": ["No value is given. In r²SCAN it has an imaginary harmonic phonon, of 4.7i meV at q = (0, 0, 0.5) in the reciprocal axes of the cell that is given. The crystal may distort, or be held by its atoms' own motion, or the functional may be wrong. A mode this small can also come from too few k-points. In that phonon, Ni has 78% of the atoms' mean square displacement and Zr 22%. That displacement is 78% along c and 22% in the plane of a and b. Of the mean square motion between Ni and its nearest neighbours (Zr and Ni), 5% is along the bonds and the rest across them."]}, "run_times": {"this_property": ["r²SCAN single point, 2 runs (10 atoms): 9 s (72 k-points) and 22 s (500 k-points) on 4 vCPUs (Intel Xeon).", "r²SCAN relaxation (10 atoms, 216 k-points, 4 steps): 27 s on 4 vCPUs (Intel Xeon).", "r²SCAN DFPT electron–phonon coupling with its ground state, Boltzmann resistivity and Eliashberg equations, stopped early after an imaginary phonon (10 atoms, 216 k-points, 8-point q-mesh): 1.8 min on 60 vCPUs (Intel Xeon).", "Together these used 1.8 vCPU-hours."]}}